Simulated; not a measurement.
{"formula": "Fr2TbAgBr6", "space_group": "Fm-3m", "property": "relaxed structure and formation energy", "method": {"name": "r²SCAN+rVV10", "program": "our DFT code", "known_error": "On compounds with a large volume per atom in our tests, it missed measured formation enthalpies by 0.06 eV per atom and volumes by 1.7% on average."}, "notes": ["DFT took every step of the relaxation. No distortion of lower symmetry was looked for, except any that an order of spins or orbitals brings, so the crystal may be unstable against one.", "The values with spin–orbit coupling rest on a further run, with no atom moved. All the others leave it out.", "The hull is built from a list of measured and predicted phases of these elements, in the same method. Most of those were relaxed by a learned potential and then loosely by DFT, which in a few left the potential's cell as it was.", "Our list of phases has no other structure of this formula, so none was compared.", "Nearly all the compounds of Fr from which the hull is built are copies of like elements' compounds, so a missing competing phase is likelier than usual.", "Tb is calculated as trivalent, with its 4f electrons held in the core, so their moment and levels are left out. Its PAW file is pslibrary's, regenerated with an added f projector that was set by agreement with VASP.", "Holding 4f in the core leaves false steps in formation energy from one lanthanide to the next. The energy above the hull mostly cancels these steps. A frozen 4f shell overstates the lanthanides' contraction. In our r²SCAN tests against measured cells, insulators' volumes were typically 2% too large with Pr or Nd and 1 to 2% too small with Dy to Tm, against 0.5% too large with Y, La or Lu.", "Francium has no stable isotope, so this crystal is radioactive.", "r²SCAN+rVV10 puts Cu's and Ag's filled d levels too high, so such a compound's gap is typically 1 to 2 eV too narrow, and can close.", "Its values with spin–orbit coupling are our DFT code's without it, plus the changes that VASP finds in r²SCAN, since our DFT code can't add it with our PAW files that hold 4f electrons in the core."], "values": {"formation_energy_eV_per_atom": -1.806, "energy_above_hull_meV_per_atom": 0, "band_gap_eV": 3.78, "gap_is_direct": false, "least_direct_gap_eV": 4.22, "density_g_per_cm3": 5.63, "volume_Å3_per_atom": 35.19, "magnetic_order_without_4f_moments": "none", "formation_energy_with_spin_orbit_eV_per_atom": -1.799, "band_gap_with_spin_orbit_eV": 3.69, "least_direct_gap_with_spin_orbit_eV": 4.08, "dimensions_of_bonding": 3, "is_polar": false, "nearest_neighbours_Å": {"Tb–Br": 2.78, "Ag–Br": 2.82, "Fr–Br": 3.96}, "neighbours": {"Fr": "12 Br at 3.96 Å [FrBr₁₂ cuboctahedron]", "Ag": "6 Br at 2.82 Å [AgBr₆ octahedron]", "Tb": "6 Br at 2.78 Å [TbBr₆ octahedron]", "Br": "1 Tb at 2.78 Å, 1 Ag at 2.82 Å and 4 Fr at 3.96 Å"}, "lowest_mixture_of_other_formulas": [{"formula": "Fr3Tb2Br9", "space_group": "R-3c", "share_of_atoms": 0.467, "formation_energy_eV_per_atom": -2.152, "structure_is_by_analogy": true}, {"formula": "Fr3TbBr6", "space_group": "C2/c", "share_of_atoms": 0.333, "formation_energy_eV_per_atom": -2.112, "structure_is_by_analogy": true}, {"formula": "AgBr", "space_group": "Fm-3m", "share_of_atoms": 0.2, "formation_energy_eV_per_atom": -0.436, "structure_is_from": "the Materials Project"}], "energy_above_that_mixture_meV_per_atom": -11}, "structure": {"cell": {"a": 11.207}, "sites": [["Fr", "8c", 0.25, 0.25, 0.25], ["Ag", "4a", 0, 0, 0], ["Tb", "4b", 0.5, 0.5, 0.5], ["Br", "24e", 0.2517, 0, 0]], "relaxed_in": "r²SCAN+rVV10", "before_relaxation": {"source": "a guess, made by putting other elements into another crystal's structure, with its cell estimated from like compounds, by learned potentials and a fit to DFT's volumes", "space_group": "Fm-3m", "cell": {"a": 11.396}, "sites": [["Fr", "8c", 0.25, 0.25, 0.25], ["Ag", "4a", 0, 0, 0], ["Tb", "4b", 0.5, 0.5, 0.5], ["Br", "24e", 0.2535, 0, 0]]}}, "notes_on_the_results": {"notes": ["Through its 6 Br, Ag shares corners with 6 Tb. Through its 6 Br, Tb shares corners with 6 Ag. That count leaves out Fr.", "The formation energy is relative to bcc Fr (a calculated form, as the solid has never been made), fcc Ag, hcp Tb (taken without spin, though weak 5d moments would lower that metal by about 20 meV per atom in r²SCAN with 4f frozen) and solid Br₂.", "The relaxed crystal is itself among the listed phases, one built by analogy with a form of Cs₂AgCeBr₆.", "No moments survive from a start with parallel spins.", "The band gap is indirect, from L to Γ. The least direct gap lies at L.", "In VASP's r²SCAN, the gap with spin–orbit coupling is 3.73 eV, against 3.82 eV without it."]}, "run_times": {"relaxation_and_ground_state": ["Our DFT code, r²SCAN+rVV10 single point (10 atoms, 3×3×3 k-mesh, spin-polarised): 49 s on 4 vCPUs (Intel Xeon).", "Our DFT code, r²SCAN+rVV10 relaxation (10 atoms, 3×3×3 k-mesh, 6 steps): 1.9 min on 4 vCPUs (Intel Xeon).", "Our DFT code, r²SCAN+rVV10 relaxation (10 atoms, 5×5×5 k-mesh, 2 steps): 14 s on 16 vCPUs (Intel Xeon).", "Our DFT code, r²SCAN+rVV10 single point with band energies, 2 runs (10 atoms, 3×3×3 k-mesh): 23 s (bands at 21 k-points) and 32 s (bands at 5 k-points) on 4 vCPUs (Intel Xeon)."]}}